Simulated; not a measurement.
{"film": "amorphous In–Ga–Zn oxide (In:Ga:Zn = 2:1:1)", "defect": "one H in an oxygen vacancy", "method": "Plane-wave PAW DFT in VASP 6.6.1, with the potentials In_d, Ga_d_GW, Zn, O and H, at 450 eV, in a periodic amorphous cell of about 72 metal atoms, made self-consistent at the one k-point (¼, ¼, ¼). Each run begins with a rough one in PBEsol, which in a charged cell gives a BRMIX warning, as it starts from neutral atoms. Every run is a single point at a structure that r²SCAN relaxed in our DFT code, in a cell that a learned potential had quenched. A defect's structure is a minimum from a search about one site. It needn't be the lowest there, nor its charge the stable one. The cell has one defect for about 100 O, and a uniform background cancels any charge. Its O are matched to the perfect film's by the least movement, which also names any vacant site, and a distance from the defect is from the nearest of that site and its H. r²SCAN and LAK are meta-GGAs, and HSE06 is a screened hybrid. A shift is a core electron's binding energy, as XPS sees it, less its element's mean in the perfect cell. An initial-state shift has no hole, and is that of the depth of r²SCAN's 1s level, for the metals too. A shift with the hole comes from the cost in total energy of taking an electron from one atom's O 1s, In 3d, Ga 2p or Zn 2p shell and out of the cell, while the valence electrons relax, without spin, and the atoms and the other core electrons are held. That cost less the 1s level's depth is set against its mean over eight O, or two atoms of that metal, drawn at random from the perfect cell, and the difference is added to the initial-state shift. A defect's cell is aligned with the perfect one on the levels of the half of the atoms that lie furthest from the defect. The atoms described are any hydroxyl's O, the nearest metal to any H on metal and, where electrons are trapped, the nearby metal or pair of metals whose spheres gain most s electrons in r²SCAN. Beside an H, those must also match the metals that hold the electrons in our DFT code. If that leaves no O or no metal, the most changed one is added, which is that within 4 Å whose 1s level the defect moves most, up or down. In, Ga and Zn count as bonded to O within 2.65, 2.35 and 2.5 Å, and to H within 2.45, 2.2 and 2.25, and H to O within 1.3.", "film's_making": "The film is modelled by 8 cubic, periodic and stoichiometric cells of 171 atoms, with no surface and no hydrogen of their own. A learned potential cooled each from a melt, at 10 K/ps from 1,900 to 700 K, at no pressure. r²SCAN relaxed the cells to zero pressure, though a cube keeps a shear stress of about 1 GPa, and aged them: it put a vacancy (neutral, and +2) or a proton at each O, or a hydride beside each metal atom, relaxed, undid that and relaxed again, and kept any form that was over 0.04 eV lower with no O–O or metal–metal bond. A wider search can still find lower ones. A sputtered or ALD film isn't made so, and its structure may differ.", "known_errors": "An initial-state shift can have the wrong sign beside a defect: in our first 450 or so defects, r²SCAN's hole added 0.4 to 1.0 eV at a hydroxyl, and took 0.3 to 1.0 eV from a metal with trapped electrons, 0.2 ± 0.1 from a hydride's metal and 0.1 ± 0.2 from an O beside a vacancy. Beside a charged defect that was alone, with no free carriers, the shifts would be roughly 0.2 eV higher for each positive charge and lower for each negative one, which can be 100% of them, and that isn't added. The few drawn atoms leave the zero of the shifts with a hole unsure by about 0.04 eV, or 8% of a shift of 0.5 eV. In five defects' cells, a cutoff of 600 eV or four k-points moved r²SCAN's shifts by at most 0.01 eV, or 2% of their mean size. Between gases, such shifts were within about 5% of those of PySCF with all electrons, though each metal had only two or three gases. No larger cell was tried, and no second code has repeated a film.", "lab_check": "Against hydroxyls' measured O 1s shifts in eight crystalline hydroxides and oxyhydroxides, r²SCAN's were 14% (0.16 eV) off on average, mostly too small, which passes our bar of 25%. LAK's and HSE06's were 12% off. In amorphous InGaZnO₄, ZnGa₂O₄ and ZnAl₂O₄, seven separations of O 1s from a metal's line, less the same in that metal's own oxide, were 92% (0.23 eV) off in r²SCAN, which misses that bar, though the sources themselves scatter by 0.1 to 0.3 eV. The shifts of metal–metal bonds in GaSe and InSe had the right sign and were 33% too small, but are too few for a test. No shift at a vacancy or a hydride was checked.", "series": "XPS shifts: single H atoms in oxygen vacancies in amorphous In–Ga–Zn oxide (In:Ga:Zn = 2:1:1)", "cell": {"name": "cell 5, site 77", "atoms_with_no_defect": "In36 Ga18 Zn18 O99", "side_Å": 13.19, "film's_density_g/cm³": 6.1}, "charge": "−1", "hydrogen_is": "H on metal", "metals_about_the_vacant_site_in_the_perfect_film": "In2Zn2", "atoms_within_4_Å_of_the_defect_or_described_below,_by_their_numbers_in_this_cell,_xyz_in_Å": "the vacant site: -0.89 -0.36 -0.27; H 170: 0.00 0.00 0.00; Zn 68: -0.50 -1.66 0.26; In 24: -0.88 1.06 1.43; In 13: -2.87 -1.00 -0.80; Zn 60: -0.46 0.41 -2.45; In 25: 2.11 1.33 -0.41; O 151: 0.79 0.19 2.44; O 143: -2.01 2.15 -0.07; O 119: 0.58 1.86 -1.94; O 93: -2.34 0.34 -2.51; O 74: 0.72 2.62 0.72; O 84: 2.70 -0.63 -0.61; O 124: 0.69 -2.87 -0.54; O 158: -2.49 -0.06 2.36; O 96: -0.79 -2.33 2.16; O 111: 0.77 -0.83 -3.23; Zn 57: -2.83 -2.17 2.09; O 83: -4.32 0.60 -0.25; Ga 48: 0.22 -1.28 3.37; In 3: -0.54 3.44 -1.00; O 130: -3.43 -2.88 0.31; In 5: 2.13 -2.26 -1.95; Zn 56: 2.77 0.27 2.55; In 10: -3.52 2.02 -1.67", "about_this_form": ["A wider search in r²SCAN has since found a lower form at this site and charge.", "In r²SCAN this form's highest filled level lies over the conduction edge or within 0.3 eV of it, so in a larger cell the band may take its electrons.", "Its H is bonded as at charge +1, and metals nearby trap the two further electrons. Except in Ga-rich films with no In, such forms nearly always lie over their site's form at +1 in HSE06, even with the Fermi level at the conduction edge."], "atoms": [{"line": "O 1s of atom 84", "is": "the most changed O within 4 Å", "neighbours_(and_how_many_O_each_metal_has)": "Zn at 1.99 Å (4 O), In at 2.06 Å (5 O), In at 2.18 Å (6 O)", "from_the_defect_Å": 2.84, "in_the_perfect_film": "Zn at 2.09 Å (4 O), In at 2.11 Å (5 O), Zn at 2.27 Å (5 O), In at 2.28 Å (6 O)", "moved_from_there_Å": 0.42, "initial-state_shift_in_r²SCAN_eV": -0.63, "of_which_the_change_from_the_perfect_film_eV": -0.52, "shift_with_the_hole_eV": {"r²SCAN": -0.87, "LAK": -0.89, "HSE06": -0.92}}, {"line": "Zn 2p of atom 68", "is": "a metal with a share of the trapped electrons", "neighbours": "O at 1.88 and 2.03 Å; H at 1.76 Å; nearest metal In at 2.68 Å", "from_the_defect_Å": 1.47, "in_the_perfect_film": "O at 1.88, 1.99, 2.06, 2.23 and 2.27 Å; nearest metal Ga at 2.85 Å", "moved_from_there_Å": 1.03, "s_electrons_gained_in_r²SCAN": 0.08, "initial-state_shift_in_r²SCAN_eV": 1.26, "of_which_the_change_from_the_perfect_film_eV": 1.37, "shift_with_the_hole_eV": {"r²SCAN": 0.26, "LAK": 0.19, "HSE06": 0.2}}, {"line": "In 3d of atom 13", "is": "a metal with a share of the trapped electrons", "neighbours": "O at 2.23, 2.23, 2.23 and 2.25 Å; nearest metal Zn at 2.68 Å", "from_the_defect_Å": 2.15, "in_the_perfect_film": "O at 2.10, 2.13, 2.17, 2.22, 2.27 and 2.37 Å; nearest metal Zn at 2.99 Å", "moved_from_there_Å": 0.17, "s_electrons_gained_in_r²SCAN": 0.2, "initial-state_shift_in_r²SCAN_eV": 0.26, "of_which_the_change_from_the_perfect_film_eV": 0.22, "shift_with_the_hole_eV": {"r²SCAN": -0.51, "LAK": -0.51, "HSE06": -0.59}}], "other_atoms_within_4_Å": {"columns": "the atom (and its neighbours), its distance from the defect in Å, its initial-state shift in r²SCAN, and the change in that from the perfect film, in eV", "rows": ["In 24 (5 O and 1 H, was 6 O) 1.98 0.38 0.30", "Zn 60 (3 O, was 4 O) 2.35 1.07 0.88", "In 25 (5 O) 2.53 0.25 -0.08", "O 151 (InGaZn, was InGaZn2) 2.57 -0.10 -0.52", "O 143 (In4) 2.75 0.11 0.13", "O 119 (In3Zn) 2.75 0.30 0.20", "O 93 (In2Zn2) 2.76 0.44 0.17", "O 74 (In3Ga) 2.81 0.44 0.01", "O 124 (InGaZn) 2.98 -0.28 0.11", "O 158 (In2Zn2) 3.09 0.32 0.10", "O 96 (InGaZn2) 3.13 0.16 0.34", "O 111 (In2GaZn) 3.42 0.54 0.16", "Zn 57 (5 O, was 4 O) 3.55 0.12 0.25", "O 83 (In3) 3.56 -0.29 0.14", "Ga 48 (4 O) 3.61 -0.14 -0.07", "In 3 (6 O) 3.62 0.09 -0.04", "O 130 (In2Zn2) 3.62 -0.22 -0.31", "In 5 (6 O) 3.67 -0.50 -0.08", "Zn 56 (4 O) 3.78 0.41 -0.12", "In 10 (6 O) 3.81 -0.04 0.08"]}, "initial-state_shifts_in_r²SCAN_of_the_cell's_98_O": {"mean_change_from_the_perfect_film_of_the_12_within_4_Å_eV": 0.0, "greatest_eV": {"here": 0.83, "at_the_same_sites_in_the_perfect_film": 0.77}, "number_over_+0.8_eV": {"here": 1, "at_the_same_sites_in_the_perfect_film": 0}}, "rough_addition_to_the_shifts_beside_the_defect_if_it_were_alone,_with_no_background_or_free_carriers,_as_a_point_charge_in_the_film's_calculated_static_permittivity_eV": -0.18, "mean_seconds_for_one_hole_on_16_vCPUs,_with_the_last_two_starting_from_r²SCAN's_orbitals": {"the start in PBEsol": 291, "r²SCAN": 428, "LAK": 542, "HSE06": 2744}, "run_times": ["r²SCAN ground state, with core levels and field gradients, in VASP, 2 runs (171 atoms): 862 to 950 s each on 16 vCPUs (AMD EPYC).", "single points with a core hole in r²SCAN, then LAK, then HSE06, in VASP, 3 runs (171 atoms): 3,638 to 4,721 s each on 16 vCPUs (AMD EPYC, Intel Xeon).", "LAK ground state, with core levels and field gradients, in VASP (171 atoms): 672 s on 16 vCPUs (Intel Xeon).", "HSE06 ground state, with core levels and field gradients, in VASP (171 atoms): 3,885 s on 16 vCPUs (AMD EPYC)."]}